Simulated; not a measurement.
{"formula": "Sr6V9O2S22", "space_group": "P-1", "property": "Bader charges", "method": {"name": "r²SCAN, with Bader's analysis of the density", "program": "our DFT code", "known_error": "In our tests on over 100 crystals, our DFT code's and VASP's mean charges of an element differed by 0.01 e in the median, and by about 0.3 e at most, in perchlorates, where our DFT code's match a calculation with all the electrons."}, "notes": ["Sites are numbered by element in the order of the structure's list, and are given only where an element's atoms differ by 0.05 e or more.", "A Bader charge is not an oxidation state: in a salt it's usually smaller, and in an alloy it also counts how the atoms share the space.", "Our own script averages the atoms' charges, and gives any maximum of the density on a bond between two like atoms of a non-metal or metalloid to those atoms.", "The remaining notes are on the crystal's structure and ground state.", "r²SCAN can choose the wrong magnetic order, or give one to a crystal that really has none."], "caution": "The crystal's structure or ground state is in some doubt; see the notes after the results.", "values": {"mean_charges_e": {"Sr": 1.6, "V": 1.6, "O": -1.15, "S": -0.99}, "charges_of_unlike_sites_e": {"V1": 1.76, "V2": 1.55, "V3": 1.55, "V4": 1.56, "V5": 1.58, "V6": 1.56, "V7": 1.55, "V8": 1.54, "V9": 1.77, "S1": -1.02, "S2": -0.72, "S3": -0.98, "S4": -0.99, "S5": -0.98, "S6": -1.02, "S7": -1.01, "S8": -1.03, "S9": -1.02, "S10": -1.01, "S11": -1.05, "S12": -1.02, "S13": -0.97, "S14": -1.05, "S15": -1.02, "S16": -1.05, "S17": -1.04, "S18": -1.0, "S19": -0.99, "S20": -0.97, "S21": -0.72, "S22": -1.03}, "mean_basin_volumes_Å3": {"Sr": 18.8, "V": 9.0, "O": 16.2, "S": 26.3}}, "structure": {"cell": {"a": 8.935, "b": 12.647, "c": 15.491, "alpha": 78.9, "beta": 89.97, "gamma": 69.87}, "sites": [["Sr", "2i", 0.0202, 0.1617, 0.2958], ["Sr", "2i", 0.0981, 0.1687, 0.0125], ["Sr", "2i", 0.1296, 0.1713, 0.6198], ["Sr", "2i", 0.3672, 0.8429, 0.8812], ["Sr", "2i", 0.4095, 0.8309, 0.498], ["Sr", "2i", 0.4645, 0.8312, 0.2032], ["V", "2i", 0.0182, 0.9584, 0.1715], ["V", "2i", 0.0542, 0.5033, 0.6087], ["V", "2i", 0.1022, 0.4994, 0.8085], ["V", "2i", 0.1996, 0.4955, 0.0391], ["V", "2i", 0.2391, 0.4991, 0.2427], ["V", "2i", 0.3258, 0.5009, 0.4766], ["V", "2i", 0.3737, 0.5046, 0.6762], ["V", "2i", 0.4631, 0.4985, 0.9048], ["V", "2i", 0.4792, 0.0347, 0.3273], ["O", "2i", 0.0548, 0.895, 0.8501], ["O", "2i", 0.4488, 0.1112, 0.6493], ["S", "2i", 0.0168, 0.3921, 0.0787], ["S", "2i", 0.046, 0.9093, 0.5132], ["S", "2i", 0.05, 0.6209, 0.1353], ["S", "2i", 0.0981, 0.3747, 0.296], ["S", "2i", 0.122, 0.6055, 0.3548], ["S", "2i", 0.1479, 0.8998, 0.2984], ["S", "2i", 0.1621, 0.3848, 0.5053], ["S", "2i", 0.1722, 0.9029, 0.0699], ["S", "2i", 0.1799, 0.1012, 0.8269], ["S", "2i", 0.1867, 0.6345, 0.5638], ["S", "2i", 0.2387, 0.3714, 0.7193], ["S", "2i", 0.2631, 0.6181, 0.7821], ["S", "2i", 0.3039, 0.3813, 0.932], ["S", "2i", 0.3203, 0.907, 0.6751], ["S", "2i", 0.3256, 0.0933, 0.4281], ["S", "2i", 0.329, 0.6293, 0.9931], ["S", "2i", 0.3472, 0.0931, 0.2004], ["S", "2i", 0.3875, 0.3751, 0.1507], ["S", "2i", 0.4176, 0.6052, 0.2075], ["S", "2i", 0.4468, 0.3927, 0.3654], ["S", "2i", 0.4548, 0.0909, 0.9848], ["S", "2i", 0.4743, 0.6228, 0.4165]], "relaxed_in": "r²SCAN", "starting_structure": "a measured one from the Crystallography Open Database"}, "ground_state": {"method": "r²SCAN", "program": "our DFT code", "energy_above_hull_meV_per_atom": 0, "magnetic_order": "ferromagnetic", "kind_of_order_is_decided_in_this_method": false}, "notes_on_the_results": {"notes": ["The remaining notes are on the crystal's structure and ground state.", "The crystal's relaxation began in space group R-3 with 39 atoms in the primitive cell, and didn't keep that symmetry.", "The magnetic order is undecided, since an order that lay near or below parallel spins in rougher runs has no final run on this structure.", "Without a U, the gap in r²SCAN of a compound with moments on an open d shell can be several times too narrow."]}, "run_times": {"this_property": ["Our DFT code, r²SCAN single point with Bader charges (156 atoms, 64 k-points, spin-polarised): 72 min on 32 vCPUs (Intel Xeon)."]}}